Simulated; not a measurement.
{"formula": "NaLi2CeBi2", "space_group": "P-3m1", "property": "electric field gradients and quadrupole couplings", "method": {"name": "r²SCAN+rVV10", "program": "dft", "known_error": "In our tests on 74 crystals, none a known magnet or with a U, 83 quadrupole couplings lay typically 10% from the measured ones, but small ones can be far off, and in four salts with nearly degenerate d orbitals Fe's Mössbauer splittings were mostly 1.6 to 3 times too large."}, "notes": ["The gradients are for atoms at rest. Vzz is the tensor's principal value of largest size. A coupling is the size of eQVzz/h, for the isotope's tabulated quadrupole moment Q (Stone, IAEA, INDC(NDS)-0833, 2021, and for Bi arXiv:2503.19488). The gradients are calculated with harder PAW data than usual, which can change the gradients at elements other than Bi by about a tenth.", "Spin–orbit coupling is left out, which can move the gradients at and beside Ce and Bi. In our tests it moved some heavy elements' by next to nothing, and Bi's in Bi₂Se₃ by over half.", "The gradients are those of the magnetic state, whose order, uneven filling of the orbitals or slight distortion can give a site a gradient or an asymmetry that the structure's symmetry forbids. Where it makes a site's atoms differ, the largest is given. An NQR line leaves out the hyperfine field of that order, which would split it.", "The remaining notes are on the crystal's structure and ground state.", "r²SCAN leaves the 4f electron of trivalent Ce at the Fermi level, which can make an insulator a metal. A partly filled 4f shell has several states in r²SCAN, and a calculation can end in one that is up to 0.1 eV per atom above the lowest.", "The ground state's two gaps alone don't show whether spin–orbit coupling has inverted the bands.", "In our tests on intermetallic compounds and pnictides of trivalent Ce, HSE06 narrowed the gap in over a third, and widened it in most others. So the gap in r²SCAN+rVV10 can be too wide as well as too narrow.", "With spin–orbit coupling a gap in r²SCAN+rVV10 is usually too narrow, unless the bands are inverted, so it needn't be nearer the real one than the gap without.", "r²SCAN+rVV10 can choose the wrong magnetic order, or give one to a crystal that really has none."], "structure": {"cell": {"a": 4.781, "c": 7.652}, "sites": [["Na", "1a", 0, 0, 0], ["Li", "2d", "1/3", "2/3", 0.1565], ["Ce", "1b", 0, 0, 0.5], ["Bi", "2d", "1/3", "2/3", 0.7463]], "relaxed_in": "r²SCAN+rVV10", "starting_structure": "a calculated one, made by putting other elements into a structure from the Materials Project or the Crystallography Open Database and relaxing it with the learned potential PET-OMat"}, "values": {"sites": {"Na": {"Vzz_1e21_V_per_m2": -0.152, "asymmetry": 0.0, "isotope": "23Na", "quadrupole_coupling_size_MHz": 0.382, "highest_NQR_line_MHz": 0.191}, "Li": {"Vzz_1e21_V_per_m2": 0.035, "asymmetry": 0.0, "isotope": "7Li", "quadrupole_coupling_size_MHz": 0.033, "highest_NQR_line_MHz": 0.017}, "Ce": {"Vzz_1e21_V_per_m2": null}, "Bi": {"Vzz_1e21_V_per_m2": 5.7, "asymmetry": 0.01, "Vzz_axis": "along c (towards a neighbouring Li)", "isotope": "209Bi", "quadrupole_coupling_size_MHz": 58.2, "highest_NQR_line_MHz": 9.7}}}, "ground_state": {"method": "r²SCAN+rVV10", "program": "dft", "energy_above_hull_meV_per_atom": 0, "magnetic_order": "antiferromagnetic"}, "notes_on_the_results": {"notes": ["In 10²¹ V/m², Vzz comes out as −0.84 (asymmetry 0.08) at Ce. That isn't given as a value, since the f shell may be partly filled, and this calculation can't be relied on for which of its orbitals are filled.", "By Löwdin's projections, Bi's p orbital along the axis of Vzz holds 1.46 electrons, and the two across it 1.46 each on average. These counts move charge from anions to cations, so they compare only between sites with like neighbours, and to about 0.03 electron. In our tests an imbalance of under 0.2 electron followed the gradient poorly."]}, "run_times": {"this_property": ["r²SCAN+rVV10 single point with electric field gradients (12 atoms, 144 k-points, spin-polarised, 800 eV cutoff): 2.5 min on 16 vCPUs (Intel Xeon).", "r²SCAN+rVV10 single point (12 atoms, 144 k-points, spin-polarised): 64 s on 16 vCPUs (Intel Xeon).", "Together these used 57 vCPU-minutes."]}}